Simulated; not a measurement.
{"formula": "K2Cd(CN)4", "space_group": "Fd-3m", "property": "relaxed structure and ground state", "method": {"name": "LAK", "program": "VASP 6.6.1", "in_general": "The crystal is relaxed with density functional theory in VASP, a plane-wave PAW code, using LAK, a meta-GGA functional, with spin. DFT starts from a learned potential's guess (PET-MAD or PET-OMat) where that lies near the starting structure, and from the starting structure too where the guess goes far. A few collinear magnetic orders are tried wherever a moment survives, and the relaxation keeps the starting symmetry unless such an order lowers it. All this is at 0 K, for perfectly ordered crystals, without zero-point energy, spin–orbit coupling, a Hubbard U or long-range dispersion forces. VASP gives the energies, forces and stresses, and our own optimiser moves the atoms and the cell, with the stress corrected for the finite cutoff."}, "structure": {"origin_choice": 2, "cell": {"a": 12.8}, "sites": [["K", "16c", 0, 0, 0], ["Cd", "8b", 0.375, 0.375, 0.375], ["C", "32e", 0.274, 0.274, 0.274], ["N", "32e", 0.2214, 0.2214, 0.2214]], "relaxed_in": "LAK", "starting_structure": "a calculated one from the Materials Project", "before_relaxation": {"space_group": "Fd-3m", "origin_choice": 2, "cell": {"a": 13.063}, "sites": [["K", "16c", 0, 0, 0], ["Cd", "8b", 0.375, 0.375, 0.375], ["C", "32e", 0.2767, 0.2767, 0.2767], ["N", "32e", 0.2249, 0.2249, 0.2249]]}}, "values": {"volume_Å3_per_atom": 23.83, "density_g_per_cm3": 1.87, "formation_energy_eV_per_atom": -0.151, "band_gap_eV": 6.37, "least_direct_gap_eV": 6.43, "magnetic_order": "none"}, "notes_on_the_results": {"notes": ["Relaxed K₂Cd(CN)₄: space group Fd-3m, 22 atoms in the primitive cell, 23.83 Å³ per atom, 1.87 g/cm³", "Neighbours: K has 6 N at 2.88 Å. Cd has 4 C at 2.24 Å [CdC₄ tetrahedron]. C has 1 N at 1.16 Å and 1 Cd at 2.24 Å (N–C–Cd 180°). N has 1 C at 1.16 Å and 3 K at 2.88 Å.", "Formation energy: −0.151 eV per atom, from bcc K (space group Im-3m), hcp Cd (space group P6_3/mmc), graphite (space group P6_3/mmc) and N₂ molecules.", "Magnetism: no moments survive from a start with parallel spins.", "Band gap (LAK): 6.37 eV, indirect, from X to Γ. The least direct gap is 6.43 eV, at X."]}, "run_times": {"this_calculation": ["The learned potential PET-MAD, first guess at the structure, which DFT may not use (22 atoms): 13 s on 4 vCPUs (AMD EPYC).", "VASP, LAK single point, 2 runs (22 atoms): 5.6 min (2×2×2 k-mesh, spin-polarised, light settings) and 6.9 min (4×4×4 k-mesh) on 4 vCPUs (Intel Xeon).", "The learned potential PET-OMat, finite-difference Hessian to precondition DFT's relaxation (22 atoms): 5 s on 4 vCPUs (AMD EPYC).", "VASP, LAK relaxation (22 atoms, 2×2×2 k-mesh, 5 steps): 13 min on 4 vCPUs (Intel Xeon).", "VASP, LAK single point with band energies (22 atoms, 16 k-points, bands at 46 k-points): 25 min on 4 vCPUs (Intel Xeon).", "Together these used 3.4 vCPU-hours."]}}